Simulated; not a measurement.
{"reaction": "GeH3Me → GeH3 + Me", "what": "Loss of Me from methylgermane as a radical, in the gas", "ligands": {"Me": "methyl"}, "about": "Each species is calculated as one uncharged molecule in vacuum, in its lowest form found, whatever its form in a real solid, liquid or vapour. Molecules are chosen to fill series, and some have never been made.", "series": ["Loss of Me from MH3Me as a radical, in the gas", "Loss of X from GeH3X as a radical, in the gas", "Loss of Me from GeMeZ3 as a radical, in the gas", "Loss of Me from GeMeₙH₄₋ₙ as a radical, in the gas"], "method": {"program": "The DFT code, in Gaussian basis sets, with all electrons and scalar relativity (X2C).", "structures": "Shapes, conformers and spins were searched with the learned potential OrbMol-v2. The lowest few of each spin were then relaxed in PBE0-D3(BJ), which also gave the harmonic vibrations. That used x2c-TZVPPall on C and H, and the energies' basis on other atoms.", "energies": "Single points on those structures, each with a search for lower electronic states, in x2c-TZVPPall (quadruple zeta from K on) with added diffuse functions, and with no counterpoise correction. Open shells are unrestricted, and so is a singlet where that lowers it. Each species has the spin that is lowest in ωB97M-V, which is the main method. ωB97M(2) is a double hybrid.", "CCSD(T)": "On restricted Hartree–Fock orbitals, in x2c-TZVPPall, plus MP2's change on going to x2c-QZVPPall with added diffuse functions. Hf to Hg instead have cc-pwCVTZ-PP and cc-pwCVQZ-PP, with core potentials. The valence is correlated, with any shells just under it, and the rest is frozen. It isn't extrapolated to a complete basis.", "thermal_terms": "An ideal gas at 1 bar, of rigid rotors with PBE0-D3(BJ)'s unscaled harmonic vibrations. The entropy of modes under about 100 cm⁻¹ is damped by Grimme's formula. Only one conformer counts, so entropies and free energies of floppy molecules are rough. All the methods share these terms, and the spin–orbit shift.", "charges_and_bond_orders": "Intrinsic charges and spin populations come from the DFT code's own form of intrinsic atomic orbitals, and bond orders are Wiberg–Mayer indices in similar orbitals.", "spin_orbit_coupling": "Only degenerate radicals' first-order lowering is counted, from their PBE0 orbitals, or for a free atom from the DFT code's built-in PBE atom."}, "check_against_measurements": "On 36 measured main-group bond enthalpies (nearly all to H, halogens or alkyls, and none of them to Ga or In), ωB97M-V is off by a mean of 10 kJ/mol (3.1%), and passes the marks that were set beforehand. Its changes between like molecules are 18% off, and 40 of the 40 clear ones have the right sign. The other methods' mean errors are PBE0-D3(BJ) 4.7% on 39, r²SCAN-D4 5.4% on 39, ωB97M(2) 3.3%, CCSD(T) 3.3% on 38. Cases that the two ωB97M functionals were probably fitted to don't count for those.", "check_of_the_search": "Of 139 random reactions that were searched again, with 2.5 times the effort and other random starts, 0 of 263 species and 2 of 32 saddles came out over 4 kJ/mol lower. The largest fall in a barrier was 41 kJ/mol (13%). The reaction enthalpies moved by a mean of 0.1 kJ/mol (0.04%). That leaves out 1 whose repeat hadn't ended.", "products_less_reactants": {"enthalpy_at_298_K_kJ_per_mol": {"ωB97M-V": 325.5, "PBE0-D3(BJ)": 319.9, "r²SCAN-D4": 302.6, "ωB97M(2)": 333.0, "CCSD(T)": 327.4}, "agreement": "The 5 values agree on its sign. They span 30 kJ/mol, or 9% of ωB97M-V's.", "its_parts_kJ_per_mol": {"ωB97M-V electronic energy": 343.9, "spin–orbit shift": 0.0, "PBE0-D3(BJ) zero-point energy": -25.5, "heating to 298 K": 7.0}, "PBE0-D3(BJ)_entropy_at_298_K_J_per_mol_K": 155, "ωB97M-V_Gibbs_energy_at_1_bar_kJ_per_mol": {"298 K": 279, "500 K": 247, "700 K": 216}, "D3(BJ)_dispersion's_part_of_PBE0's_value_kJ_per_mol": 4.6}, "the_broken_bond_in_PBE0-D3(BJ)": {"ligand": "Me", "distances_Å": {"Ge–C": 1.946}, "bond_order": 0.96, "relaxed_force_constant_N_per_m": 263, "ligand's_intrinsic_charge_e": -0.22, "ligand's_Bader_charge_e": -0.35, "electronic_energy_to_part_the_unrelaxed_fragments_kJ_per_mol": 372, "their_relaxation_afterwards_kJ_per_mol": {"the rest": -1, "the ligand": -32}}, "ceilings_on_the_rate": {"method": "A rough ceiling, as no path was searched: the equilibrium constant, times the rate at which the two products would rejoin if every collision of hard spheres 5 Å across did so, and at most kT/h. A barrier to rejoining, a change of spin or the need to line up makes the real rate lower, perhaps by powers of ten. It's the forward rate alone, in the high-pressure limit, so a small molecule at a reactor's pressure can be far slower, and a surface far faster. The rates aren't checked against measurements, and an error of 10 kJ/mol changes one 8-fold at 300 °C. The methods share their entropies, whose error can be tenfold too, and isn't in the spread.", "200 °C": {"log10_of_the_rate_per_s": {"ωB97M-V": -17.7, "PBE0-D3(BJ)": -17.1, "r²SCAN-D4": -15.2, "ωB97M(2)": -18.6, "CCSD(T)": -18.0}, "spread_across_methods_in_powers_of_ten": 3.4, "in_ωB97M-V": {"set_by": "the products' parting", "ΔH_kJ_per_mol": 327, "log10_of_the_prefactor_of_exp(−ΔH/RT)_per_s": 18.3}}, "300 °C": {"log10_of_the_rate_per_s": {"ωB97M-V": -11.5, "PBE0-D3(BJ)": -11.0, "r²SCAN-D4": -9.4, "ωB97M(2)": -12.2, "CCSD(T)": -11.7}, "spread_across_methods_in_powers_of_ten": 2.8, "in_ωB97M-V": {"set_by": "the products' parting", "ΔH_kJ_per_mol": 326, "log10_of_the_prefactor_of_exp(−ΔH/RT)_per_s": 18.3}}, "400 °C": {"log10_of_the_rate_per_s": {"ωB97M-V": -7.1, "PBE0-D3(BJ)": -6.7, "r²SCAN-D4": -5.3, "ωB97M(2)": -7.7, "CCSD(T)": -7.2}, "spread_across_methods_in_powers_of_ten": 2.4, "in_ωB97M-V": {"set_by": "the products' parting", "ΔH_kJ_per_mol": 326, "log10_of_the_prefactor_of_exp(−ΔH/RT)_per_s": 18.2}}}, "species": [{"species": "GeH3Me", "name": "methylgermane", "formula": "CH6Ge", "spin": "singlet", "starts_relaxed": {"by the learned potential": 16, "by DFT, until clearly higher": 3}, "in_PBE0-D3(BJ)": {"bonds_to_the_centre": [{"ligand": "H", "count": 3, "distances_Å": {"Ge–H": 1.53}, "bond_order": 0.96, "relaxed_force_constant_N_per_m": 266, "ligand's_intrinsic_charge_e": -0.1}, {"ligand": "Me", "count": 1, "distances_Å": {"Ge–C": 1.946}, "bond_order": 0.96, "relaxed_force_constant_N_per_m": 263, "ligand's_intrinsic_charge_e": -0.22}], "angles_degrees": {"C–Ge–H": [110], "H–Ge–H": [108]}, "centre's_charge_e": {"intrinsic": 0.51, "Bader": 1.43}, "dipole_moment_D": 0.72, "highest_filled_level_eV": -8.91, "orbital_gap_eV": 8.7, "zero_point_energy_kJ_per_mol": 156.2, "entropy_at_298_K_J_per_mol_K": 269, "strongest_harmonic_infrared_bands_[cm⁻¹,km/mol]": [[495, 26], [608, 21], [848, 277], [2141, 373], [3159, 12]], "atoms_Å": "Ge 0.000 0.000 0.000; H -1.310 -0.688 -0.392; H 0.526 -0.652 1.280; H 1.021 -0.229 -1.116; C -0.288 1.905 0.275; H -1.018 2.064 1.069; H 0.646 2.390 0.556; H -0.660 2.365 -0.640"}}, {"species": "GeH3", "name": "germanium trihydride", "formula": "H3Ge", "spin": "doublet", "⟨S²⟩_in_ωB97M-V": 0.751, "starts_relaxed": {"by the learned potential": 16, "by DFT, until clearly higher": 3}, "in_PBE0-D3(BJ)": {"bonds_to_the_centre": [{"ligand": "H", "count": 3, "distances_Å": {"Ge–H": 1.531}, "bond_order": 0.98, "relaxed_force_constant_N_per_m": 261, "ligand's_intrinsic_charge_e": -0.07}], "angles_degrees": {"H–Ge–H": [111]}, "centre's_charge_e": {"intrinsic": 0.21, "Bader": 0.98}, "centre's_intrinsic_spin_population": 0.97, "dipole_moment_D": 0.02, "highest_filled_level_eV": -6.28, "orbital_gap_eV": 3.5, "zero_point_energy_kJ_per_mol": 52.6, "entropy_at_298_K_J_per_mol_K": 230, "strongest_harmonic_infrared_bands_[cm⁻¹,km/mol]": [[697, 41], [858, 100], [2096, 14], [2142, 283]], "atoms_Å": "Ge 0.000 0.000 0.000; H -1.111 -0.764 -0.724; H 1.319 -0.076 -0.774; H -0.406 1.453 0.260"}}, {"species": "Me", "name": "methyl radical", "formula": "CH3", "smiles": "[CH3]", "spin": "doublet", "⟨S²⟩_in_ωB97M-V": 0.753}], "run_times": ["search over shapes, conformers and spins, with the learned potential OrbMol-v2, 3 runs (4 to 8 atoms): 13 to 23 s each on 4 vCPUs (AMD EPYC, Intel Xeon).", "PBE0-D3(BJ) relaxations and vibrations, in the DFT code, 3 runs (4 to 8 atoms): 14 to 161 s each on 4 vCPUs (AMD EPYC, Intel Xeon).", "single points in four functionals, with PBE0's charges and bond orders, in the DFT code, 3 runs (4 to 8 atoms): 13 to 49 s each on 4 vCPUs (AMD EPYC).", "CCSD(T) in a triple-zeta basis, and MP2 in a quadruple-zeta one, in the DFT code (8 atoms): 15 s on 8 vCPUs (AMD EPYC).", "CCSD(T) in a triple-zeta basis, and MP2 in a quadruple-zeta one, in the DFT code, 2 runs (4 atoms): 4 to 5 s each on 4 vCPUs (AMD EPYC).", "PBE0-D3(BJ) single points of the two unrelaxed fragments, in the DFT code (4 atoms): 6 s on 4 vCPUs (AMD EPYC)."]}